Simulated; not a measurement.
{"formula": "LaMgZnIn2", "space_group": "I-4m2", "property": "Bader charges", "method": {"name": "r²SCAN, with Bader's analysis of the density", "program": "our DFT code", "known_error": "In our tests on over 100 crystals, our DFT code's and VASP's mean charges of an element differed by 0.01 e in the median, and by about 0.3 e at most, in perchlorates, where our DFT code's match a calculation with all the electrons."}, "notes": ["A Bader charge is not an oxidation state: in a salt it's usually smaller, and in an alloy it also counts how the atoms share the space.", "Our own script averages the atoms' charges, and gives any maximum of the density on a bond between two like atoms of a non-metal or metalloid to those atoms.", "Electrons between the atoms, as in an electride, count as an atom's unless the density has a maximum there."], "structure": {"cell": {"a": 4.52, "c": 12.109}, "sites": [["La", "2a", 0, 0, 0], ["Mg", "2c", 0, 0.5, 0.25], ["Zn", "2d", 0, 0.5, 0.75], ["In", "4e", 0, 0, 0.3853]], "relaxed_in": "r²SCAN", "starting_structure": "a calculated one from the Alexandria database"}, "values": {"mean_charges_e": {"La": 1.43, "Mg": 1.45, "Zn": -0.4, "In": -1.24}, "mean_basin_volumes_Å3": {"La": 26.2, "Mg": 7.6, "Zn": 22.5, "In": 33.7}}, "ground_state": {"method": "r²SCAN", "program": "our DFT code", "energy_above_hull_meV_per_atom": 47, "magnetic_order": "none"}, "run_times": {"this_property": ["Our DFT code, r²SCAN single point with Bader charges (5 atoms, 800 k-points): 14 s on 4 vCPUs (AMD EPYC)."]}}